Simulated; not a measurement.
{"formula": "Ni5Pt2Cu2", "space_group": "C2/m", "property": "Bader charges", "method": {"name": "r²SCAN, with Bader's analysis of the density", "program": "our DFT code", "known_error": "In our tests on over 100 crystals, our DFT code's and VASP's mean charges of an element differed by 0.01 e in the median, and by about 0.3 e at most, in perchlorates, where our DFT code's match a calculation with all the electrons."}, "notes": ["Sites are numbered by element in the order of the structure's list, and are given only where an element's atoms differ by 0.05 e or more.", "A Bader charge is not an oxidation state: in a salt it's usually smaller, and in an alloy it also counts how the atoms share the space.", "Our own script averages the atoms' charges, and gives any maximum of the density on a bond between two like atoms of a non-metal or metalloid to those atoms.", "Electrons between the atoms, as in an electride, count as an atom's unless the density has a maximum there.", "The values leave out spin–orbit coupling.", "The remaining notes are on the crystal's structure and ground state.", "r²SCAN can give a metal moments that are too large, or that the real one lacks, and can choose the wrong order."], "values": {"mean_charges_e": {"Ni": 0.17, "Pt": -0.62, "Cu": 0.2}, "charges_of_unlike_sites_e": {"Ni1": 0.13, "Ni2": 0.19, "Ni3": 0.17}, "mean_basin_volumes_Å3": {"Ni": 10.6, "Pt": 16.8, "Cu": 10.5}}, "structure": {"cell": {"a": 10.861, "b": 3.619, "c": 5.745, "beta": 107.93}, "sites": [["Ni", "2a", 0, 0, 0], ["Ni", "4i", 0.2179, 0, 0.3177], ["Ni", "4i", 0.3354, 0, 1.0001], ["Pt", "4i", 0.1168, 0, 0.6717], ["Cu", "4i", 0.4411, 0, 0.6749]], "relaxed_in": "r²SCAN", "starting_structure": "a calculated one from the Alexandria database"}, "ground_state": {"method": "r²SCAN", "program": "our DFT code", "energy_above_hull_meV_per_atom": 55, "magnetic_order": "ferromagnetic"}, "run_times": {"this_property": ["Our DFT code, r²SCAN single point with Bader charges (9 atoms, 900 k-points, spin-polarised): 87 s on 16 vCPUs (Intel Xeon)."]}}